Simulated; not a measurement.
{"formula": "Sr3Rh7Cu2", "space_group": "R-3m", "property": "relaxed structure and formation energy", "method": {"name": "r²SCAN", "program": "dft", "known_error": "On alloys and other crystals with few anions or none in our tests, it missed measured formation enthalpies by 0.05 eV per atom and volumes by 1.5% on average. Its competing phases and elements may have used any of our builds. Put on one zero, their energies agreed within 0.13 meV per atom in nine of ten, but about one magnetic run in fifty ended in another state."}, "notes": ["A learned potential took the relaxation's first steps, and DFT finished it. No distortion of lower symmetry was looked for, except any that an order of spins or orbitals brings, so the crystal may be unstable against one.", "The hull is built from a list of measured and predicted phases of these elements, in the same method. Most of those were relaxed by a learned potential and then loosely by DFT, which in a few left the potential's cell as it was.", "In our tests the cohesive energies of 22 transition metals missed by 0.4 eV per atom on average, and a compound carries its elements' errors in proportion.", "The states at the Fermi level are averaged over about 0.1 eV.", "A label such as Sr1 counts that element's sites, in the structure's order.", "The formation energy is relative to fcc Sr (ferromagnetic in r²SCAN, unlike the real metal; the moments lower that metal by about 8 meV per Sr atom), fcc Rh and fcc Cu.", "Our list of phases has no other structure of this formula, so none was compared.", "The calculation leaves out spin–orbit coupling, which is strong on Rh, and can change or remove the moments, and with them the order and any gap."], "caution": "Some of these results are doubtful; see the notes after them.", "values": {"formation_energy_eV_per_atom": -0.203, "energy_above_hull_meV_per_atom": 9, "cohesive_energy_eV_per_atom": 4.47, "band_gap_eV": 0.0, "states_at_fermi_level_per_eV_per_atom": 0.75, "unenhanced_sommerfeld_coefficient_mJ_per_K2_per_mol_of_atoms": 1.76, "density_g_per_cm3": 8.63, "volume_Å3_per_atom": 17.8, "magnetic_order": "antiferromagnetic", "kind_of_order_is_decided_in_this_method": false, "net_moment_μB_per_formula_unit": 0.0, "dimensions_of_bonding": 3, "is_polar": false, "nearest_neighbours_Å": {"Rh–Cu": 2.57, "Rh–Rh": 2.67, "Sr–Cu": 3.1, "Sr–Rh": 3.1}, "neighbours": {"Sr1": "6 Cu at 3.10 Å, 12 Rh at 3.38 Å and 2 Sr at 3.60 Å", "Sr2": "12 Rh (6 at 3.10, 3 at 3.17 and 3 at 3.30 Å) and 4 Sr (3 at 3.38 and 1 at 3.60 Å)", "Rh1": "6 Rh at 2.72 Å and 6 Sr at 3.17 Å [icosahedron]", "Rh2": "2 Cu at 2.57 Å, 5 Rh (2 at 2.67, 2 at 2.70 and 1 at 2.72 Å) and 5 Sr (2 at 3.10, 1 at 3.30 and 2 at 3.38 Å) [icosahedron]", "Cu": "6 Rh at 2.57 Å, 3 Sr at 3.10 Å and 3 Cu at 3.10 Å"}, "lowest_mixture_of_other_formulas": [{"formula": "SrRh2", "space_group": "Fd-3m", "share_of_atoms": 0.583, "formation_energy_eV_per_atom": -0.278, "structure_is_from": "the Materials Project"}, {"formula": "SrRh2Cu3", "space_group": "P6/mmm", "share_of_atoms": 0.333, "formation_energy_eV_per_atom": -0.149, "structure_is_from": "our own calculations"}, {"formula": "Rh", "share_of_atoms": 0.083}], "energy_above_that_mixture_meV_per_atom": 9}, "structure": {"cell": {"a": 5.363, "c": 25.723}, "sites": [["Sr", "3a", 0, 0, 0], ["Sr", "6c", 0, 0, 0.1401], ["Rh", "3b", 0, 0, 0.5], ["Rh", "18h", 0.1658, 0.8342, 0.2536], ["Cu", "6c", 0, 0, 0.3338]], "relaxed_in": "r²SCAN", "before_relaxation": {"source": "a calculated one from the Alexandria database", "space_group": "R-3m", "cell": {"a": 5.426, "c": 25.94}, "sites": [["Sr", "3a", 0, 0, 0], ["Sr", "6c", 0, 0, 0.1404], ["Rh", "3b", 0, 0, 0.5], ["Rh", "18h", 0.1661, 0.8339, 0.2532], ["Cu", "6c", 0, 0, 0.3335]]}}, "notes_on_the_results": {"notes": ["The relaxed crystal is itself among the listed phases, one from Alexandria.", "The magnetic order is undecided, since the lowest states are too close to rank with confidence. DFT often gives a metal weak moments that the real one lacks, so this one's may not be real."]}, "run_times": {"relaxation_and_ground_state": ["The learned potential PET-MAD, first guess at the structure, which DFT may not use (12 atoms): 15 s on 4 vCPUs (AMD EPYC).", "r²SCAN single point, 5 runs (12 atoms): from 12 s (196 k-points, light settings) to 33 s (196 k-points, spin-polarised, light settings) on 4 vCPUs (AMD EPYC), summing to 1.7 min.", "r²SCAN single point, 13 runs (spin-polarised): from 11 s (12 atoms, 196 k-points, light settings) to 53 s (24 atoms, 100 k-points, light settings) on 16 vCPUs (AMD EPYC), summing to 5.5 min.", "r²SCAN relaxation, 2 runs (12 atoms, spin-polarised, 5 steps): 17 s (196 k-points) and 57 s (500 k-points) on 16 vCPUs (AMD EPYC).", "r²SCAN single point with band energies (12 atoms, 500 k-points, bands at 150 k-points, spin-polarised): 53 s on 16 vCPUs (AMD EPYC).", "Together these used 2.1 vCPU-hours."]}}